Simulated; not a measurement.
{"formula": "Bi14O16(SeO4)5", "space_group": "C2", "property": "point defect", "of": {"defect": "interstitial O"}, "method": {"name": "HSE06 supercell at one k-point, with the atoms held where r²SCAN left them after a search in PBEsol, and corrected for its size", "program": "VASP 6.6.1, with our DFT code for the band gap and the permittivities, and pydefect 0.10.1 for the correction", "known_error": "This sort of defect wasn't checked systematically, but donors' levels deeper than 0.1 eV were 0.3 eV from measured ones on average, and anion vacancies' 0.5 eV."}, "notes": ["Charges from +2 to −2 were calculated, in a supercell of 110 atoms whose images lie 10.1 Å apart. There, at one mean-value k-point, away from Γ, VASP relaxed 19 defect structures with PBEsol, and then, with r²SCAN, the best at each charge that the defect held. A relaxation stops, often at its first step in the second functional, once it is predicted to gain under 4 meV more in the first or 8 meV in the second, and that gain is counted. One that runs out of steps may have up to 50 meV left. The size correction (after Kumagai and Oba) uses a static permittivity of 22 to 47 by axis.", "Each charge's spin was chosen at a k-point that splits degenerate levels, and in PBEsol unless another came close there, so a higher one may be the true one. Only its likeliest places were calculated, so a lower one may have been missed. Only the nearest neighbours are listed, so longer bonds may be left out.", "In such a compound of Bi, HSE06's gap may be too wide as well as too narrow, and the levels' depths err with it.", "The remaining notes are on the crystal's structure and ground state.", "With spin–orbit coupling a gap in r²SCAN is usually too narrow, so it needn't be nearer the real one than the gap without."], "caution": "Some of these results are doubtful; see the notes after them.", "structure": {"cell": {"a": 35.095, "b": 5.72, "c": 8.316, "beta": 101.44}, "sites": [["Bi", "4c", 0.0262, 0.0028, 0.3217], ["Bi", "4c", 0.0513, 0.499, 0.6129], ["Bi", "4c", 0.1021, 0.4945, 0.2621], ["Bi", "4c", 0.1314, 0.9895, 0.5538], ["Bi", "4c", 0.1788, 0.0031, 0.2172], ["Bi", "4c", 0.2107, 0.5707, 0.5323], ["Bi", "4c", 0.2441, 0, 0.8178], ["Se", "2a", 0, 0.4949, 0], ["Se", "4c", 0.0796, 0.0038, 0.938], ["Se", "4c", 0.1682, 0.5238, 0.893], ["O", "2b", 0, 0.2317, 0.5], ["O", "2b", 0, 0.7249, 0.5], ["O", "4c", 0.0132, 0.3366, 0.8538], ["O", "4c", 0.0356, 0.6575, 0.1016], ["O", "4c", 0.0443, 0.8658, 0.8116], ["O", "4c", 0.0669, 0.1319, 0.0991], ["O", "4c", 0.0732, 0.2731, 0.4307], ["O", "4c", 0.0778, 0.7592, 0.4444], ["O", "4c", 0.0967, 0.1939, 0.823], ["O", "4c", 0.1139, 0.8183, 0.0203], ["O", "4c", 0.1344, 0.5819, 0.7304], ["O", "4c", 0.1479, 0.2227, 0.3695], ["O", "4c", 0.1519, 0.7395, 0.3828], ["O", "4c", 0.1575, 0.4089, 0.0602], ["O", "4c", 0.1938, 0.7643, 0.9525], ["O", "4c", 0.1997, 0.9244, 0.6181], ["O", "4c", 0.1992, 0.3426, 0.8296], ["O", "4c", 0.2295, 0.7376, 0.3308], ["O", "4c", 0.232, 0.2197, 0.3066]], "relaxed_in": "r²SCAN", "starting_structure": "a guess, made by putting other elements into another crystal's structure, and relaxing or resizing it with learned potentials"}, "values": {"host_band_gap_eV": 3.86, "stable_charges": null, "transition_levels": [{"charges": "+2/+1", "above_valence_band_eV": null, "below_conduction_band_eV": null}, {"charges": "+1/0", "above_valence_band_eV": 1.03, "below_conduction_band_eV": 2.83}, {"charges": "0/-2", "above_valence_band_eV": 1.61, "below_conduction_band_eV": 2.25}]}, "ground_state": {"method": "r²SCAN", "program": "our DFT code", "energy_above_hull_meV_per_atom": 0, "magnetic_order": "none"}, "notes_on_the_results": {"notes": ["VASP then ran HSE06 on six of the defect's structures and on the perfect cell, with the atoms held. Those are the states that were stable in r²SCAN or might become so, and the hybrid hasn't tested any other charge. The valence-band top is the perfect cell's highest level, moved by r²SCAN's step from its k-point to the true top, and the gap of 3.9 eV is HSE06's by our DFT code. These values leave out spin–orbit coupling, which narrows the ground state's gap by 0.38 eV.", "The study in r²SCAN has these doubts. At a charge of +2, but for the move of the valence-band top to HSE06's, holes are bound hardly more deeply than in the perfect crystal, if at all, and may lie on the host. So that charge isn't counted. Whether a charge more positive than +1 is stable isn't known, since that turns on an energy that this method can't give. The hybrid ran only on its structures, so a level beside a charge of +2 isn't settled here either.", "As the Fermi level rises through the gap, the defect's charge seems to go from +2 to +1, then 0, then −2. (+2/+1) isn't settled, and came out 0.05 eV above the valence-band top and 3.80 eV below the conduction-band bottom. (+1/0) lies 1.03 eV above the valence-band top and 2.83 eV below the conduction-band bottom. (0/−2) lies 1.61 eV above the valence-band top and 2.25 eV below the conduction-band bottom. It takes more than one electron at once (negative U), and there the charge −1 lies 0.39 eV higher.", "Counting from the valence-band top, the study from r²SCAN's energies, in the same gap, has (+2/+1) at 0.37 eV; (+1/0) at 0.98 eV; (0/−2) at 1.52 eV. Not all of that study's levels are settled.", "At a charge of −2, it has 3 Bi at 2.22 to 2.27 Å and 1 O at 2.60 Å, and one O atom has moved 0.9 Å away from it. At a charge of 0, it has 1 O at 1.50 Å, and one O atom has moved 0.7 Å off its site. At a charge of +1, with one unpaired electron and 90% of the atoms' spin on two O, it has 1 O at 1.35 Å. At a charge of +2, it has 1 O at 1.40 Å, and 3 O atoms have moved 0.6 to 0.7 Å off their sites.", "At a charge of +1, HSE06 leaves a force of 1.4 eV/Å, net of any in the perfect cell, on an atom, so that state might gain up to some tenths of an eV by relaxing.", "At a charge of 0 at least one starting structure didn't settle, or rearranged the whole cell, and is left out. That near the valence-band top, and at so high a charge, (+2/+1) may not lie in the gap at all, given the error of the correction for the cell's size.", "The remaining notes are on the crystal's structure and ground state.", "The ground state's band edges weren't searched for again with spin–orbit coupling, so its gap with that may be too wide.", "Without spin–orbit coupling, a wide gap in r²SCAN of an oxide of Bi is typically within about 10% of the measured edge of absorption."]}, "run_times": {"this_property": ["Our DFT code, r²SCAN single point (55 atoms, 60 k-points): 39 s on 16 vCPUs (AMD EPYC).", "Our DFT code, HSE06 single point with band energies (55 atoms, 15 k-points, bands at 3 k-points): 7.6 min on 32 vCPUs (AMD EPYC).", "Our DFT code, r²SCAN single point with band energies (55 atoms, 25 k-points, bands at 4 k-points): 28 s on 16 vCPUs (AMD EPYC).", "Our DFT code, r²SCAN DFPT Γ-point phonons, permittivity and Born charges with their ground state (55 atoms, 15 k-points, further k-points of its own for the field's response): 10 min on 16 vCPUs (AMD EPYC).", "Our DFT code, r²SCAN DFPT Γ-point phonons with their ground state (55 atoms, 60 k-points): 51 min on 16 vCPUs (AMD EPYC).", "pydefect, finite-size charge corrections, 28 runs: 2 to 13 s each on 4 vCPUs, summing to 1.9 min.", "Its runs, timed or not, include those on the perfect crystal, and the semilocal search for the defect's structures."]}}